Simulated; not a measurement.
{"formula": "AlSe2", "space_group": "C2/m", "property": "refractive index and optical absorption", "method": {"name": "r²SCAN+rVV10 by independent particles, moved to HSE06's gap, without excitons, local fields, phonons or spin–orbit coupling", "program": "dft", "known_error": "In our tests on 54 crystals with direct gaps over 1.2 eV, it missed the refractive index measured below the gap by 3% on average, while Abbe numbers were about a quarter too high, and absorption near the edge was often only half the measured."}, "notes": ["Local fields would lower the index and the absorption most for light polarised perpendicular to its layers. In our tests on four layered semiconductors, that index less the one within the layers was 0.2 to 0.6 too high, so a large birefringence may be half the real one, and a small one many times too small or of the wrong sign.", "The onsets share the error of HSE06's gap. In our tests on 150 semiconductors to which it gave 1 to 4 eV, HSE06 missed the measured gap by 0.3 eV on average, and was up to about 1 eV too narrow in ionic ones.", "Coordinates of k are in the reciprocal axes of the conventional cell.", "The remaining notes are on the crystal's structure and ground state.", "The gap in r²SCAN+rVV10 is typically 20 to 30% too narrow, by our tests."], "caution": "Some of these results are doubtful; see the notes after them.", "structure": {"cell": {"a": 14.342, "b": 3.58, "c": 5.741, "beta": 100.56}, "sites": [["Al", "4i", 0.1574, 0, 0.5071], ["Se", "4i", 0.3094, 0, 0.7738], ["Se", "4i", 0.4395, 0, 0.321]], "relaxed_in": "r²SCAN+rVV10", "starting_structure": "a calculated one from the Alexandria database"}, "values": {"refractive_index_at_long_wavelengths": 2.61, "electronic_permittivity": 6.82, "refractive_index_at_589_nm": 2.88, "refractive_index_at_589_nm_by_polarisation": {"at 29° from a": 2.67, "along b": 2.68, "at 40° from c": 3.26}, "birefringence_at_long_wavelengths": 0.398, "birefringence_at_589_nm": 0.593, "abbe_number": null, "onset_of_direct_absorption_at_1_per_μm_eV": 2.34, "onset_above_band_gap_eV": 0.63, "onset_of_direct_absorption_at_10_per_μm_eV": 2.77, "direct_absorption_at_589_nm_per_μm": 0.13, "efficiency_of_an_ideal_solar_cell_0.5_μm_thick_by_direct_absorption_percent": 12.4}, "ground_state": {"method": "r²SCAN+rVV10", "program": "dft", "energy_above_hull_meV_per_atom": 105, "magnetic_order": "none"}, "notes_on_the_results": {"notes": ["Every transition is moved up by 0.52 eV, which makes the least direct gap 1.81 eV, as in HSE06. The band gap in HSE06 is 1.70 eV, and without phonons nothing is absorbed between the two.", "The transition across r²SCAN+rVV10's least direct gap, at a point near k = (0.27, 0, 0.18), is forbidden or nearly so: its Kane energy 2|p|²/m is under 0.01 eV. The first transition at that point whose mean Kane energy is 1 eV or more lies 0.79 eV higher.", "Direct absorption that is under 1 per μm, but can still matter in a thick piece, begins at the least direct gap of 1.81 eV.", "Some polarisation reaches 1 per μm at 2.16 eV, and at 2.63 eV all of them do, a spread of 0.46 eV. The first polarisation lies along b and the last at 9° from a, 90° apart.", "Up to 9 eV, the mean ε₂, smoothed by 0.1 eV, has peaks of 6.6 at 3.8 eV and 11 at 7.1 eV.", "Light of 589 nm lies above the direct gap, so the index there is the real part of a complex one, which we haven't tested and which can change fast with the wavelength. The mean index rises by 0.3203 from 656 to 486 nm, for an Abbe number of 5.9, which doesn't count, since the crystal absorbs at or near those wavelengths.", "Sunlight (AM1.5G) offers 22.4 mA/cm² above the band gap of 1.70 eV, of which a film 500 nm thick on a mirror, with no reflection at its front, absorbs 9.8 by direct transitions. With only the radiative loss of a perfect absorber with that gap, a film's efficiency would be 12.4%."]}, "run_times": {"this_property": ["HSE06 single point with band energies (6 atoms, 135 k-points, bands at 7 k-points): 23 s on 16 vCPUs (AMD EPYC).", "r²SCAN+rVV10 single point with independent-particle optics (6 atoms, 120 k-points, 63 bands, k·p interpolation between the k-points): 28 s on 4 vCPUs (AMD EPYC).", "r²SCAN+rVV10 single point with independent-particle optics (6 atoms, 120 k-points, 1 k-point for the optics, 10 empty bands): 15 s on 4 vCPUs (AMD EPYC).", "Together these used 9.0 vCPU-minutes."]}}